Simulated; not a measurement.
{"formula": "RbCrW2O8", "space_group": "P-3m1", "property": "effective masses", "method": {"name": "r²SCAN+U without spin–orbit coupling or phonons, as the bare bands' conductivity masses, averaged over each edge's carriers at 300 K", "program": "The DFT code and BoltzTraP2 26.3.1"}, "notes": ["A carrier's mass is the harmonic mean over directions.", "The distance to the next band is the least at one k-point, among the states within 0.1 eV of the edge.", "The masses are averaged over magnetic domains.", "Spin–orbit coupling on its heavy atoms can change the masses markedly.", "The moments are held in their order, which a real crystal may have lost at 300 K. Another order, even of nearly the same energy, can halve or double a heavy mass.", "Values are capped at 50 mₑ. A heavier mass is only rough, and the interpolation's noise can make it far too light.", "These masses can depend strongly on the U, and with the same U two codes differed by a quarter in one of our tests. Real carriers in such a crystal may hop as small polarons, which are left out.", "The remaining notes are on the crystal's structure and ground state.", "In our tests on oxides, the gap in r²SCAN with a U missed measured ones by 0.5 eV on average, and was about as often too wide as too narrow.", "r²SCAN+U can choose the wrong magnetic order, or give one to a crystal that really has none."], "caution": "Some of these results are doubtful; see the notes after them.", "structure": {"cell": {"a": 5.687, "c": 7.431}, "sites": [["Rb", "1a", 0, 0, 0], ["Cr", "1b", 0, 0, 0.5], ["W", "2d", "1/3", "2/3", 0.2705], ["O", "2d", "1/3", "2/3", 0.0362], ["O", "6i", 0.1608, 0.8392, 0.3446]], "relaxed_in": "r²SCAN+U (U = 1 eV on Cr and 3 eV on W)", "starting_structure": "a calculated one from the Open Quantum Materials Database"}, "values": {"electron_mass_mₑ": 3.2, "electron_masses_by_direction_mₑ": {"in the ab plane": 2.2, "along c": "over 50"}, "electron_density_of_states_mass_mₑ": 4.6, "effective_density_of_conduction_states_at_300_K_per_cm3": 2.5e+20, "distance_to_the_next_conduction_band_of_its_spin_eV": 0.0, "hole_mass_mₑ": 5.1, "hole_masses_by_direction_mₑ": {"in the ab plane": 3.4, "along c": "over 50"}, "hole_density_of_states_mass_mₑ": 10, "effective_density_of_valence_states_at_300_K_per_cm3": 7.9e+20, "distance_to_the_next_valence_band_of_its_spin_eV": 0.05}, "ground_state": {"method": "r²SCAN+U", "program": "dft", "energy_above_hull_meV_per_atom": 34, "magnetic_order": "antiferromagnetic"}, "notes_on_the_results": {"notes": ["Electrons: 2.16 mₑ in the ab plane and 90 along c, with a harmonic mean of 3.21. Their density-of-states mass, with all bands and valleys, is 4.58 mₑ. At the edge's own wavevector, the next band of its spin lies 0.05 eV higher. Among the states within 0.1 eV of the edge, that vertical distance falls to zero.", "Holes: 3.41 mₑ in the ab plane and 300 along c, with a harmonic mean of 5.09. Their density-of-states mass, with all bands and valleys, is 9.99 mₑ. At the edge's own wavevector, the next band of its spin lies 0.13 eV lower. Among the states within 0.1 eV of the edge, that vertical distance falls to about 0.05 eV.", "The magnetic cell is twice as large as the crystal's primitive cell. That folds the bands, so the next band can be the same one, brought from another wavevector."], "on_the_method": {"known_error": "We have no test on magnets or on bands as narrow as its electrons' and holes', whose masses depend strongly on the functional and the U, and whose real carriers often hop as small polarons."}}, "run_times": {"this_property": ["r²SCAN+U single point with band energies, 6 runs (24 atoms, 144 k-points, spin-polarised): from 13 s (bands at 1 k-point) to 2.1 min (bands at 286 k-points) on 16 vCPUs, summing to 7.8 min.", "BoltzTraP2, band interpolation and Boltzmann transport (24 atoms, 12 bands, 551 irreducible k-points): 7 s on 4 vCPUs (AMD EPYC).", "Together these used 2.1 vCPU-hours."]}}